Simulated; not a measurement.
{"formula": "NaScB14", "space_group": "Imma", "property": "spin–orbit splittings at the band edges", "method": {"name": "r²SCAN with spin–orbit coupling", "program": "dft", "known_error": "In our tests on 11 semiconductors with no atom heavier than tellurium, r²SCAN's split-off energies were typically 5% under the measured ones (in Carrier and Wei, arXiv:cond-mat/0403409), while its gaps are usually too narrow, and its spin splittings have had only one test against measurement (Sakano et al., arXiv:1205.3005)."}, "notes": ["The bands, and so the gap, were made self-consistent with spin–orbit coupling, with no atom moved.", "The crystal has an inversion, which with time reversal keeps every level twofold, so no band's spins are split.", "Coordinates of k are in the reciprocal axes of the conventional cell.", "The remaining notes are on the crystal's structure and ground state.", "In an intermetallic compound, boride, carbide or silicide of a transition metal, the gap in r²SCAN can be too wide as well as too narrow."], "structure": {"cell": {"a": 6, "b": 10.678, "c": 8.191}, "sites": [["Na", "4e", 0, 0.25, 0.6518], ["Sc", "4c", 0.25, 0.25, 0.25], ["B", "8h", 0, 0.0803, 0.1709], ["B", "8h", 0, 0.1343, 0.3851], ["B", "8h", 0, 0.1655, 0.9739], ["B", "16j", 0.1566, 0.0616, 0.8361], ["B", "16j", 0.2448, 0.0762, 0.0436]], "relaxed_in": "r²SCAN", "starting_structure": "a guess, made by putting other elements into another crystal's structure, and relaxing or resizing it with learned potentials"}, "values": {"r²SCAN_gap_without_the_coupling_eV": 0.64, "r²SCAN_gap_with_the_coupling_eV": 0.64, "valence_top_at": "zone-boundary point k = (0, 0.5, 0.5)", "conduction_bottom_at": "Γ", "valence_spin_splitting_meV": 0, "valence_spin_splitting_coefficient_α_eV_Å": 0, "conduction_spin_splitting_meV": 0, "conduction_spin_splitting_coefficient_α_eV_Å": 0}, "ground_state": {"method": "r²SCAN", "program": "dft", "energy_above_hull_meV_per_atom": 0, "magnetic_order": "none"}, "notes_on_the_results": {"notes": ["Without the coupling, neither edge is a threefold level that lies clear of the other bands, so no split-off energy is given."]}, "run_times": {"this_property": ["r²SCAN+SOC single point with band energies (32 atoms, 72 k-points, with a search for the band edges over many further k-points): 26 s on 16 vCPUs (Intel Xeon)."]}}